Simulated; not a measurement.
{"formula": "Li2NiTiO4", "space_group": "P2/m", "property": "magnetic ground state among collinear orders", "method": {"name": "r²SCAN+U (U = 2.4 eV on Ni and 1.4 eV on Ti)", "program": "dft", "known_error": "On oxides and halides with a U in our tests, it told rightly whether a magnet has a net moment or is an antiferromagnet in 158 of 184, missed measured ordered moments by 0.3 μB on average, and gave an order to 10 of 11 that really have none. Its competing phases and elements may have used any of our builds. Put on one zero, their energies agreed within 0.13 meV per atom in nine of ten, but about one magnetic run in fifty ended in another state."}, "notes": ["The moments are spins alone, and a site's is that within a sphere whose radius is about 0.4 of its atom's shortest bond.", "A label such as O1 counts that element's sites, in the structure's order.", "In our tests on oxides of divalent Mn or Ni, the gap in r²SCAN with a U was mostly too narrow, by up to 1.8 eV."], "caution": "Some of these results are doubtful; see the notes after them.", "structure": {"cell": {"a": 5.062, "b": 2.952, "c": 5.077, "beta": 108.88}, "sites": [["Li", "1a", 0, 0, 0], ["Li", "1e", 0.5, 0.5, 0], ["Ni", "1f", 0, 0.5, 0.5], ["Ti", "1g", 0.5, 0, 0.5], ["O", "2m", 0.2582, 0, 0.7282], ["O", "2n", 0.2739, 0.5, 0.2698]], "relaxed_in": "r²SCAN+U (U = 2.4 eV on Ni and 1.4 eV on Ti)", "starting_structure": "a calculated one from the Materials Project"}, "values": {"magnetic_order": "antiferromagnetic", "kind_of_order_is_decided_in_this_method": true, "net_moment_μB_per_formula_unit": 0.0, "site_moments_μB": {"Ni": [1.67, -1.67], "O1": [0.08, -0.08], "O2": [0.05, -0.05]}, "list_of_orders": [{"order": "the ground state's order (spins opposed in none of the Ni–Ni pairs at 2.95 Å, all at 5.06 Å and none at 5.08 Å)", "energy_meV_per_magnetic_atom": -4.0}, {"order": "spins opposed in none of the Ni–Ni pairs at 2.95 Å, all at 5.06 Å and all at 5.08 Å", "energy_meV_per_magnetic_atom": -3.9}, {"order": "spins opposed in none of the Ni–Ni pairs at 2.95 Å, none at 5.06 Å and all at 5.08 Å", "energy_meV_per_magnetic_atom": -0.5}, {"order": "parallel spins", "energy_meV_per_magnetic_atom": 0}, {"order": "spins opposed in all of the Ni–Ni pairs at 2.95 Å, none at 5.06 Å and none at 5.08 Å", "energy_meV_per_magnetic_atom": 1.8}]}, "ground_state": {"method": "r²SCAN+U", "program": "dft", "energy_above_hull_meV_per_atom": 38}, "notes_on_the_results": {"notes": ["By their coarse meshes of k-points, the list's energies can be several meV off.", "Spins are parallel out to 2.95 Å, and opposed in all of the Ni–Ni pairs at 5.06 Å and in none at 5.08 Å. The spins form alternating (100) layers, 4.8 Å apart.", "This is the lowest state found from ten collinear starts. The list's distances and energies, per Ni, are from rougher runs with fewer k-points, on the structure relaxed from parallel spins. With the full k-points, and relaxed only where that promised a gain, this state lies 4.0 meV per Ni below parallel spins. Relaxing this order promised next to no gain, so its structure is the one to which the parallel start relaxed. The list leaves out further states, from +0.5 up."]}}